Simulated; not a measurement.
{"formula": "Sc2VAl3", "space_group": "R-3m", "property": "altermagnetism and spin splitting", "method": {"name": "r²SCAN", "program": "dft", "known_error": "Its classing of a given order agreed with a second analysis for all 137 antiferromagnets in our tests, so it is as sure as the calculated order and structure."}, "notes": ["In the calculated order, spins are opposed in all of the V–V pairs at 5.34 Å and in none at 5.39 Å. The real crystal's pattern can be another.", "The remaining notes are on the crystal's structure and ground state.", "r²SCAN can give a metal moments that are too large, or that the real one lacks, and can choose the wrong order."], "values": {"is_altermagnet": false, "largest_spin_moment_within_a_sphere_μB": 2.13}, "structure": {"cell": {"a": 5.385, "c": 13.026}, "sites": [["Sc", "6c", 0, 0, 0.3725], ["V", "3a", 0, 0, 0], ["Al", "9d", 0.5, 0, 0.5]], "relaxed_in": "r²SCAN", "starting_structure": "a calculated one from the Alexandria database"}, "ground_state": {"method": "r²SCAN", "program": "dft", "energy_above_hull_meV_per_atom": 0, "magnetic_order": "antiferromagnetic"}, "notes_on_the_results": {"notes": ["It isn't an altermagnet, since a translation takes one spin's atoms to the other's, which makes the two spins' bands the same at every k-point. None of the orders that were searched is one."]}}